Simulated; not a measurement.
{"series": "Wet etching by H₂O₂, as an oxidant, with 1 further water molecule: M(OH)₂(H₂O)–PH₂", "what_changes": "the element M", "about": "These values are gathered from the members' own records, and the series may have further members that aren't given here. A pair of members is compared in the methods that have both. The methods disagree on it if two put it in opposite orders, each by more than any stated margin, and it's otherwise too close to tell if one is within that margin. Signs are counted likewise. A percentage is null where the mean size is within the margin. Agreement between methods doesn't show that they're right.", "quantities": [{"quantity": "the free-energy barrier at 25 °C, in kJ/mol, as the largest rise from the separate reactants, their complex or an intermediate", "methods_and_checks": ["Each cluster is a free molecule, whose name gives the bond that breaks after a dash, or as atoms 1 and 2 of its SMILES, and one step's rate isn't a film's etch rate. The functionals' values are def2-TZVPD single points by PySCF 2.15.1, in SMD water unless another continuum is named, on B3LYP-D4's structures, which a learned potential proposed, and with B3LYP-D4's vibrations. Any CCSD(T) is Psi4 1.11's DLPNO, with MP2's correction to the basis limit and ωB97M-V's solvation. The separate reactants are the cluster alone, and the etchant with its waters, each at 1 mol/L but for water, which is pure. Every method's barrier is along the path whose top is the lowest found by ωB97M-V, though it may start from a minimum beside that path, and every method's highest free energy is on that same path, which needn't be the lowest by the other methods. These calculations missed their check against measurements. ωB97M-V's barriers are 13 kJ/mol (17%) off on average for molecules in water, and order 49 of 53 clearly different pairs rightly, but its differences are about as far off as the measured ones are large. Against films' etch rates it's 27 kJ/mol (30%) off for Si, Ge and their compounds, and 44 (54%) too low for metals' oxides. It orders only 24 of 35 clear pairs of films rightly, and wrongly makes nitride faster than silica in dilute HF, and Ge slower than Si in H₂O₂.", "A metal starts with at most four neighbours here, fewer than it has in many solids, and so may react far more easily than its film. Its levels include its uptake of water, which is taken to be fast, so they aren't like for like with a nonmetal's. It can take up only the case's own few waters, which it shares with any second metal, so it may still have too few.", "In our oxidations by peroxides, ωB97M-V is on average 14 kJ/mol (about 12% of the barrier) above CCSD(T) at 100 highest saddles whose O–O is over 1.7 Å, by up to 49, but on average level with it at 292 shorter ones. So a barrier with a long O–O is probably too high, and its choice between two mechanisms with unlike O–O lengths is unreliable.", "The products' complex is the lowest oxidised form that was found, which may lie further steps beyond the last saddle."], "members": [{"member": "Ga(OH)₂(H₂O)–PH₂", "note": "Oxidation in several steps. Its record lists a doubt.", "ωB97M-V": 101.3, "PBE0-D3(BJ)": 86.8, "r²SCAN-D4": 59.1, "LC-ωPBE-D3(BJ)": 120.5, "CCSD(T)": 85.3, "ωB97M-V in C-PCM": 90.8}, {"member": "In(OH)₂(H₂O)–PH₂", "note": "Oxidation in several steps.", "ωB97M-V": 122.1, "PBE0-D3(BJ)": 109.8, "r²SCAN-D4": 73.7, "LC-ωPBE-D3(BJ)": 141.9, "CCSD(T)": 99.5, "ωB97M-V in C-PCM": 127.4}], "agreement": {"margin": 4.0, "all methods": {"on_each_member's_sign": {"agree": 2, "disagree": 0}, "on_each_pair's_order": {"agree": 1, "disagree": 0}}, "PBE0-D3(BJ) against ωB97M-V": {"on_each_member's_sign": {"agree": 2, "disagree": 0}, "on_each_pair's_order": {"agree": 1, "disagree": 0}, "mean_difference": -13.4, "mean_absolute_difference_as_percent_of_the_mean_size": 12.0, "mean_absolute_difference_in_changes_between_members_as_percent_of_their_mean_size": 10.6}, "r²SCAN-D4 against ωB97M-V": {"on_each_member's_sign": {"agree": 2, "disagree": 0}, "on_each_pair's_order": {"agree": 1, "disagree": 0}, "mean_difference": -45.3, "mean_absolute_difference_as_percent_of_the_mean_size": 40.6, "mean_absolute_difference_in_changes_between_members_as_percent_of_their_mean_size": 29.8}, "LC-ωPBE-D3(BJ) against ωB97M-V": {"on_each_member's_sign": {"agree": 2, "disagree": 0}, "on_each_pair's_order": {"agree": 1, "disagree": 0}, "mean_difference": 19.5, "mean_absolute_difference_as_percent_of_the_mean_size": 17.5, "mean_absolute_difference_in_changes_between_members_as_percent_of_their_mean_size": 2.9}, "CCSD(T) against ωB97M-V": {"on_each_member's_sign": {"agree": 2, "disagree": 0}, "on_each_pair's_order": {"agree": 1, "disagree": 0}, "mean_difference": -19.3, "mean_absolute_difference_as_percent_of_the_mean_size": 17.3, "mean_absolute_difference_in_changes_between_members_as_percent_of_their_mean_size": 31.7}, "ωB97M-V in C-PCM against ωB97M-V": {"on_each_member's_sign": {"agree": 2, "disagree": 0}, "on_each_pair's_order": {"agree": 1, "disagree": 0}, "mean_difference": -2.6, "mean_absolute_difference_as_percent_of_the_mean_size": 7.1, "mean_absolute_difference_in_changes_between_members_as_percent_of_their_mean_size": 76.0}}}, {"quantity": "the path's highest free energy above the separate reactants at 25 °C, in kJ/mol", "methods_and_checks": ["Each cluster is a free molecule, whose name gives the bond that breaks after a dash, or as atoms 1 and 2 of its SMILES, and one step's rate isn't a film's etch rate. The functionals' values are def2-TZVPD single points by PySCF 2.15.1, in SMD water unless another continuum is named, on B3LYP-D4's structures, which a learned potential proposed, and with B3LYP-D4's vibrations. Any CCSD(T) is Psi4 1.11's DLPNO, with MP2's correction to the basis limit and ωB97M-V's solvation. The separate reactants are the cluster alone, and the etchant with its waters, each at 1 mol/L but for water, which is pure. Every method's barrier is along the path whose top is the lowest found by ωB97M-V, though it may start from a minimum beside that path, and every method's highest free energy is on that same path, which needn't be the lowest by the other methods. These calculations missed their check against measurements. ωB97M-V's barriers are 13 kJ/mol (17%) off on average for molecules in water, and order 49 of 53 clearly different pairs rightly, but its differences are about as far off as the measured ones are large. Against films' etch rates it's 27 kJ/mol (30%) off for Si, Ge and their compounds, and 44 (54%) too low for metals' oxides. It orders only 24 of 35 clear pairs of films rightly, and wrongly makes nitride faster than silica in dilute HF, and Ge slower than Si in H₂O₂.", "A metal starts with at most four neighbours here, fewer than it has in many solids, and so may react far more easily than its film. Its levels include its uptake of water, which is taken to be fast, so they aren't like for like with a nonmetal's. It can take up only the case's own few waters, which it shares with any second metal, so it may still have too few.", "In our oxidations by peroxides, ωB97M-V is on average 14 kJ/mol (about 12% of the barrier) above CCSD(T) at 100 highest saddles whose O–O is over 1.7 Å, by up to 49, but on average level with it at 292 shorter ones. So a barrier with a long O–O is probably too high, and its choice between two mechanisms with unlike O–O lengths is unreliable.", "The products' complex is the lowest oxidised form that was found, which may lie further steps beyond the last saddle."], "members": [{"member": "Ga(OH)₂(H₂O)–PH₂", "ωB97M-V": 101.3, "PBE0-D3(BJ)": 82.9, "r²SCAN-D4": 51.4, "LC-ωPBE-D3(BJ)": 120.5, "CCSD(T)": 85.3, "ωB97M-V in C-PCM": 87.8}, {"member": "In(OH)₂(H₂O)–PH₂", "ωB97M-V": 121.9, "PBE0-D3(BJ)": 100.3, "r²SCAN-D4": 61.2, "LC-ωPBE-D3(BJ)": 141.9, "CCSD(T)": 99.5, "ωB97M-V in C-PCM": 118.2}], "agreement": {"margin": 4.0, "all methods": {"on_each_member's_sign": {"agree": 2, "disagree": 0}, "on_each_pair's_order": {"agree": 1, "disagree": 0}}, "PBE0-D3(BJ) against ωB97M-V": {"on_each_member's_sign": {"agree": 2, "disagree": 0}, "on_each_pair's_order": {"agree": 1, "disagree": 0}, "mean_difference": -20.0, "mean_absolute_difference_as_percent_of_the_mean_size": 17.9, "mean_absolute_difference_in_changes_between_members_as_percent_of_their_mean_size": 15.5}, "r²SCAN-D4 against ωB97M-V": {"on_each_member's_sign": {"agree": 2, "disagree": 0}, "on_each_pair's_order": {"agree": 1, "disagree": 0}, "mean_difference": -55.3, "mean_absolute_difference_as_percent_of_the_mean_size": 49.6, "mean_absolute_difference_in_changes_between_members_as_percent_of_their_mean_size": 52.4}, "LC-ωPBE-D3(BJ) against ωB97M-V": {"on_each_member's_sign": {"agree": 2, "disagree": 0}, "on_each_pair's_order": {"agree": 1, "disagree": 0}, "mean_difference": 19.6, "mean_absolute_difference_as_percent_of_the_mean_size": 17.6, "mean_absolute_difference_in_changes_between_members_as_percent_of_their_mean_size": 3.9}, "CCSD(T) against ωB97M-V": {"on_each_member's_sign": {"agree": 2, "disagree": 0}, "on_each_pair's_order": {"agree": 1, "disagree": 0}, "mean_difference": -19.2, "mean_absolute_difference_as_percent_of_the_mean_size": 17.2, "mean_absolute_difference_in_changes_between_members_as_percent_of_their_mean_size": 31.1}, "ωB97M-V in C-PCM against ωB97M-V": {"on_each_member's_sign": {"agree": 2, "disagree": 0}, "on_each_pair's_order": {"agree": 1, "disagree": 0}, "mean_difference": -8.6, "mean_absolute_difference_as_percent_of_the_mean_size": 7.7, "mean_absolute_difference_in_changes_between_members_as_percent_of_their_mean_size": 47.6}}}, {"quantity": "the free energy of the whole reaction with the neutral reagent, between separate molecules with no explicit water at 25 °C, in kJ/mol", "methods_and_checks": ["Each cluster is a free molecule, whose name gives the bond that breaks after a dash, or as atoms 1 and 2 of its SMILES, and one step's rate isn't a film's etch rate. The functionals' values are def2-TZVPD single points by PySCF 2.15.1, in SMD water unless another continuum is named, on B3LYP-D4's structures, which a learned potential proposed, and with B3LYP-D4's vibrations. Any CCSD(T) is Psi4 1.11's DLPNO, with MP2's correction to the basis limit and ωB97M-V's solvation. The separate reactants are the cluster alone, and the etchant with its waters, each at 1 mol/L but for water, which is pure.", "Against eight measured equilibria, ωB97M-V's net reactions are 28 kJ/mol (109%) too favourable for the four in which HF replaces a borate's OH, and 6 (47%) off on average for the rest."], "members": [{"member": "Ga(OH)₂(H₂O)–PH₂", "ωB97M-V": -337.3, "PBE0-D3(BJ)": -322.6, "r²SCAN-D4": -328.5, "LC-ωPBE-D3(BJ)": -336.5, "CCSD(T)": -344.1, "ωB97M-V in C-PCM": -336.1}, {"member": "In(OH)₂(H₂O)–PH₂", "ωB97M-V": -296.6, "PBE0-D3(BJ)": -282.3, "r²SCAN-D4": -287.9, "LC-ωPBE-D3(BJ)": -300.1, "CCSD(T)": -305.8, "ωB97M-V in C-PCM": -290.0}], "agreement": {"margin": 4.0, "all methods": {"on_each_member's_sign": {"agree": 2, "disagree": 0}, "on_each_pair's_order": {"agree": 1, "disagree": 0}}, "PBE0-D3(BJ) against ωB97M-V": {"on_each_member's_sign": {"agree": 2, "disagree": 0}, "on_each_pair's_order": {"agree": 1, "disagree": 0}, "mean_difference": 14.5, "mean_absolute_difference_as_percent_of_the_mean_size": 4.6, "mean_absolute_difference_in_changes_between_members_as_percent_of_their_mean_size": 1.0}, "r²SCAN-D4 against ωB97M-V": {"on_each_member's_sign": {"agree": 2, "disagree": 0}, "on_each_pair's_order": {"agree": 1, "disagree": 0}, "mean_difference": 8.75, "mean_absolute_difference_as_percent_of_the_mean_size": 2.8, "mean_absolute_difference_in_changes_between_members_as_percent_of_their_mean_size": 0.2}, "LC-ωPBE-D3(BJ) against ωB97M-V": {"on_each_member's_sign": {"agree": 2, "disagree": 0}, "on_each_pair's_order": {"agree": 1, "disagree": 0}, "mean_difference": -1.35, "mean_absolute_difference_as_percent_of_the_mean_size": 0.7, "mean_absolute_difference_in_changes_between_members_as_percent_of_their_mean_size": 10.6}, "CCSD(T) against ωB97M-V": {"on_each_member's_sign": {"agree": 2, "disagree": 0}, "on_each_pair's_order": {"agree": 1, "disagree": 0}, "mean_difference": -8.0, "mean_absolute_difference_as_percent_of_the_mean_size": 2.5, "mean_absolute_difference_in_changes_between_members_as_percent_of_their_mean_size": 5.9}, "ωB97M-V in C-PCM against ωB97M-V": {"on_each_member's_sign": {"agree": 2, "disagree": 0}, "on_each_pair's_order": {"agree": 1, "disagree": 0}, "mean_difference": 3.9, "mean_absolute_difference_as_percent_of_the_mean_size": 1.2, "mean_absolute_difference_in_changes_between_members_as_percent_of_their_mean_size": 13.3}}}]}